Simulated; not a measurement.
{"formula": "MgTaN2", "space_group": "P4/mmm", "property": "Bader charges", "method": {"name": "r²SCAN, with Bader's analysis of the density", "program": "our DFT code", "known_error": "In our tests on over 100 crystals, our DFT code's and VASP's mean charges of an element differed by 0.01 e in the median, and by about 0.3 e at most, in perchlorates, where our DFT code's match a calculation with all the electrons."}, "notes": ["Sites are numbered by element in the order of the structure's list, and are given only where an element's atoms differ by 0.05 e or more.", "A Bader charge is not an oxidation state: in a salt it's usually smaller, and in an alloy it also counts how the atoms share the space.", "Our own script averages the atoms' charges, and gives any maximum of the density on a bond between two like atoms of a non-metal or metalloid to those atoms.", "Electrons between the atoms, as in an electride, count as an atom's unless the density has a maximum there.", "The values leave out spin–orbit coupling."], "structure": {"cell": {"a": 3.085, "c": 4.26}, "sites": [["Mg", "1a", 0, 0, 0], ["Ta", "1d", 0.5, 0.5, 0.5], ["N", "1b", 0, 0, 0.5], ["N", "1c", 0.5, 0.5, 0]], "relaxed_in": "r²SCAN", "starting_structure": "a calculated one from the Alexandria database"}, "values": {"mean_charges_e": {"Mg": 1.72, "Ta": 2.28, "N": -2.0}, "charges_of_unlike_sites_e": {"N1": -1.97, "N2": -2.03}, "mean_basin_volumes_Å3": {"Mg": 4.3, "Ta": 10.5, "N": 12.9}}, "ground_state": {"method": "r²SCAN", "program": "our DFT code", "energy_above_hull_meV_per_atom": 95, "magnetic_order": "none"}, "notes_on_the_results": {"notes": ["The remaining notes are on the crystal's structure and ground state.", "Another structure of this formula, one from the Materials Project in space group I4_1/amd, lies 23 meV per atom below the crystal."]}, "run_times": {"this_property": ["Our DFT code, r²SCAN single point with Bader charges (4 atoms, 4,950 k-points): 12 s on 4 vCPUs (AMD EPYC)."]}}